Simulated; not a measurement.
{"formula": "La2NiO4", "space_group": "I4/mmm", "property": "electric field gradients and quadrupole couplings", "method": {"name": "r²SCAN+U (U = 2.4 eV on Ni)", "program": "our DFT code", "known_error": "In our tests on 74 crystals, none a known magnet or with a U, 83 quadrupole couplings lay typically 10% from the measured ones, but small ones can be far off, and in four salts with nearly degenerate d orbitals Fe's Mössbauer splittings were mostly 1.6 to 3 times too large."}, "notes": ["The gradients are for atoms at rest. Vzz is the tensor's principal value of largest size. A coupling is the size of eQVzz/h, for the isotope's tabulated quadrupole moment Q (Stone, IAEA, INDC(NDS)-0833, 2021). A site's number counts its element's sites in the structure's order.", "The gradient at Ni is less sure than the known error says. In our repeats of gradients over 0.3 × 10²¹ V/m² that passed our other checks, our DFT code's and VASP's sizes differed by over a quarter at 17 of 48 sites of Ni and 12 of 44 of Ir, against 4% of all others.", "The gradients are those of the magnetic state, whose order, uneven filling of the orbitals or slight distortion can give a site a gradient or an asymmetry that the structure's symmetry forbids. Where it makes a site's atoms differ, the largest is given. An NQR line leaves out the hyperfine field of that order, which would split it.", "The remaining notes are on the crystal's structure and ground state.", "A measured crystal that otherwise matches it is reported with a distortion to a lower symmetry, which the calculated one lacks.", "A real form can lie above another if it is made at high pressure or temperature. DFT can also misrank two forms, as r²SCAN puts rutile above anatase, and hcp Co above bcc.", "In our tests on oxides of divalent Mn or Ni, the gap in r²SCAN with a U was mostly too narrow, by up to 1.8 eV.", "r²SCAN+U can choose the wrong magnetic order, or give one to a crystal that really has none."], "caution": "The crystal's structure or ground state is in some doubt; see the notes after the results.", "values": {"sites": {"La": {"Vzz_1e21_V_per_m2": -15.8, "asymmetry": 0.0, "Vzz_axis": "along c (towards a neighbouring O)", "isotope": "139La", "quadrupole_coupling_size_MHz": 78.6, "highest_NQR_line_MHz": 16.9}, "Ni": {"Vzz_1e21_V_per_m2": 10.7, "asymmetry": 0.0, "isotope": "61Ni", "quadrupole_coupling_size_MHz": 42.0, "highest_NQR_line_MHz": 21.0}, "O1": {"Vzz_1e21_V_per_m2": 3.5, "asymmetry": 0.18, "isotope": "17O", "quadrupole_coupling_size_MHz": 2.16, "highest_NQR_line_MHz": 0.645}, "O2": {"Vzz_1e21_V_per_m2": -1.04, "asymmetry": 0.0, "isotope": "17O", "quadrupole_coupling_size_MHz": 0.646, "highest_NQR_line_MHz": 0.194}}}, "structure": {"cell": {"a": 3.887, "c": 12.509}, "sites": [["La", "4e", 0, 0, 0.3637], ["Ni", "2a", 0, 0, 0], ["O", "4c", 0, 0.5, 0], ["O", "4e", 0, 0, 0.1776]], "relaxed_in": "r²SCAN+U (U = 2.4 eV on Ni)", "starting_structure": "a calculated one from the Materials Project"}, "ground_state": {"method": "r²SCAN+U", "program": "our DFT code", "energy_above_hull_meV_per_atom": 16, "magnetic_order": "antiferromagnetic"}, "notes_on_the_results": {"notes": ["The remaining notes are on the crystal's structure and ground state.", "Another structure of this formula, a measured one (COD 1006044) in space group Cmce, lies 6 meV per atom below the crystal."]}, "run_times": {"this_property": ["Our DFT code, r²SCAN+U single point with electric field gradients (14 atoms, 200 k-points, spin-polarised): 13 s on 16 vCPUs (AMD EPYC)."]}}